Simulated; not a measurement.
{"material": "monolayer Bi₂Te₃ on Pt(110)", "family": "contacts to monolayer semiconductors", "design": {"channel": "Bi2Te3", "contact": "Pt", "face": "(110)"}, "system": "monolayer Bi₂Te₃ on Pt(110)", "channel": "Bi₂Te₃", "contact": "Pt", "contact_structure": "fcc", "contact_face": "(110)", "method": "One unstrained sheet on a slab of the contact, relaxed in r²SCAN+rVV10 by our DFT code, with 0.1 eV of Gaussian smearing, from a structure that the learned potential PET-MAD had chosen and relaxed. The Fermi level and the electrostatic potential are from r²SCAN+rVV10 single points in our DFT code. The work of separation is from r²SCAN+rVV10 single points on the whole and its two parts, in our DFT code. The free sheet's HSE06 band edges, from our DFT code, with spin–orbit shifts from HSE06 runs with and without the coupling in our DFT code, are placed by the electrostatic potential at the sheet's innermost atoms. The values are the cells' weighted mean. The check against measurements used spin–orbit shifts from r²SCAN+rVV10 in VASP, and wasn't repeated with the shifts that are used here.", "check_against_measurements": {"summary": "Against published spectra of 18 monolayers on clean conductors (such as those of Bruix et al.), hole barriers were 0.20 eV off (root mean square, and 0.64 at worst), and the change from one channel to another 0.13 eV off, while three monolayer transistors' electron barriers (Xing et al. and Liu et al.) were 0.16 to 0.63 eV under the calculated ones. The change from one contact to another is much less sure: in those spectra it was 0.23 eV off, no better than predicting no change (0.20), and in devices, mostly of thicker flakes that were calculated as one sheet, it was 0.34 eV off against 0.42, a gain that rests on one laboratory's series, with only 5 of 14 large calculated changes measured at half their size or more. One more measured contact gave no result, as its relaxation didn't settle. A later comparison, with one spectrum each of MoSSe, WSSe, PtTe₂, phosphorene, arsenene and PbI₂ (such as that of Sakano et al.), was worse: their hole barriers were 0.38 eV off (0.73 for phosphorene), and a change of channel 0.41 eV, against 0.73 for predicting none. Beyond those, only the dichalcogenides of Mo and W, PtSe₂, InSe and GaSe were compared. The other properties, the metallic compounds and most of the other contacts weren't.", "properties": {"electron barrier": {"bar": "missed, with an error of 0.23 eV in a change of contact in spectra, against 0.20 for predicting no change, though it met the bar in devices and, over all the spectra, for a change of channel", "least_change_taken_as_resolved": "0.45 eV"}, "hole barrier": {"bar": "missed, with an error of 0.23 eV in a change of contact in spectra, against 0.20 for predicting no change, though it met the bar in devices and, over all the spectra, for a change of channel", "least_change_taken_as_resolved": "0.45 eV"}}, "failed": {"a barrier's change between two contacts, against spectra": "an error in a change of 0.23 eV, against a bar of 0.40 and 0.20 for predicting no change, though it beat that against devices"}}, "limits": "This is an ideal, clean and static contact to an undoped sheet, unlike a metal that is evaporated straight onto one. The free sheet's edges are moved rigidly, which leaves out the contact's screening of the gap and the mixing of their states. Barriers read from transistors can be far lower. Only pure Fe, Co and Ni have spin, and no charge density wave is looked for, though a contact's free top layer can relax into one. The sheet can shift one thin slab's work function by up to about 0.3 eV.", "caution": "Some of these results are doubtful; see the notes after them.", "definitions": "The electron barrier is the sheet's conduction edge less the Fermi level, and the hole barrier the Fermi level less its valence edge. The spacing is between the two facing planes of atoms. The work of separation parts the two without letting either relax.", "free_sheet": {"structure": "quintuple layer", "lattice_A": [4.372, 4.372], "ionisation_energy_eV": 5.577, "electron_affinity_eV": 5.139}, "values": {"electron_barrier_eV": -0.575, "hole_barrier_eV": 1.013, "work_function_of_slab_underside_eV": 5.586, "vacuum_level_change_on_adding_sheet_eV": -0.844, "rigid_work_of_separation_J_per_m2": 3.486, "spacing_between_outer_planes_A": 1.582}, "cells": [{"contact_thickness": "6 planes", "contact_strains": [-0.0154, -0.0353], "area_A2": 82.77, "weight": 0.5, "values": {"electron_barrier_eV": -0.579, "hole_barrier_eV": 1.017, "work_function_of_slab_underside_eV": 5.602, "vacuum_level_change_on_adding_sheet_eV": -0.861, "rigid_work_of_separation_J_per_m2": 3.554, "spacing_between_outer_planes_A": 1.573}, "largest_force_eV_per_A": 0.092, "structure_from_learned_potential": {"cell_A": [[-0.0, 7.573, 0.0], [-10.93, -3.786, 0.0], [0.0, 0.0, 30.886]], "symbols": ["Bi", "Bi", "Te", "Te", "Te", "Bi", "Bi", "Te", "Te", "Te", "Bi", "Bi", "Te", "Te", "Te", "Bi", "Bi", "Te", "Te", "Te", "Bi", "Bi", "Te", "Te", "Te", "Pt", "Pt", "Pt", "Pt", "Pt", "Pt", "Pt", "Pt", "Pt", "Pt", "Pt", "Pt", "Pt", "Pt", "Pt", "Pt", "Pt", "Pt", "Pt", "Pt", "Pt", "Pt", "Pt", "Pt", "Pt", "Pt", "Pt", "Pt", "Pt", "Pt", "Pt", "Pt", "Pt", "Pt", "Pt", "Pt", "Pt", "Pt", "Pt", "Pt", "Pt", "Pt", "Pt", "Pt", "Pt", "Pt", "Pt", "Pt"], "positions_A": [[-15.791, 1.842, 22.191], [-15.874, 4.52, 18.125], [-13.664, 3.16, 19.912], [-16.314, 1.965, 16.12], [-15.778, 4.394, 23.76], [-11.529, 1.838, 22.188], [-11.452, 4.524, 18.127], [-9.325, 2.986, 20.075], [-11.006, 1.971, 16.12], [-11.546, 4.391, 23.758], [-13.658, 5.667, 21.907], [-13.658, 8.531, 16.995], [-11.427, 6.984, 19.87], [-13.665, 5.409, 16.184], [-13.66, 8.085, 23.886], [-7.036, 1.89, 22.023], [-7.429, 4.436, 17.98], [-4.961, 3.199, 19.864], [-6.905, 1.953, 15.856], [-7.119, 4.374, 23.776], [-9.348, 5.673, 22.025], [-8.953, 8.231, 17.972], [-7.064, 6.771, 20.078], [-9.491, 5.734, 15.857], [-9.273, 8.16, 23.772], [-0.021, 3.804, 14.403], [-0.002, 0.034, 14.342], [-2.735, 3.701, 14.513], [-2.737, -0.03, 14.253], [-5.452, 3.8, 14.398], [-5.472, 0.032, 14.347], [-8.202, 3.825, 14.416], [-8.2, 0.036, 14.423], [-9.566, 1.9, 12.84], [-9.552, -1.872, 12.834], [-1.382, 5.636, 12.901], [-1.351, 1.924, 12.861], [-4.086, 5.636, 12.899], [-4.116, 1.923, 12.861], [-6.831, -1.885, 12.841], [-6.844, 1.91, 12.835], [-8.198, 3.786, 11.378], [-8.198, 0.0, 11.378], [0.0, 0.0, 11.378], [0.0, 3.786, 11.378], [-2.732, 0.0, 11.378], [-2.732, 3.786, 11.378], [-5.465, 0.0, 11.378], [-5.465, 3.786, 11.378], [-6.831, -1.893, 9.854], [-6.831, 1.893, 9.854], [-9.564, -1.893, 9.854], [-9.564, 1.893, 9.854], [-1.366, 1.893, 9.854], [-1.366, 5.68, 9.854], [-4.099, 1.893, 9.854], [-4.099, 5.68, 9.854], [-5.465, 0.0, 8.326], [-5.465, 3.786, 8.326], [-8.198, 0.0, 8.326], [-8.198, 3.786, 8.326], [0.0, 3.786, 8.326], [0.0, 0.0, 8.326], [-2.732, 3.786, 8.326], [-2.732, 0.0, 8.326], [-4.099, 1.893, 7.0], [-4.099, 5.68, 7.0], [-6.831, 1.893, 7.0], [-6.831, -1.893, 7.0], [-9.564, 1.893, 7.0], [-9.564, -1.893, 7.0], [-1.366, 5.68, 7.0], [-1.366, 1.893, 7.0]]}, "structure_after_dft": {"cell_A": [[-0.0, 7.573, 0.0], [-10.93, -3.786, 0.0], [0.0, 0.0, 30.886]], "symbols": ["Bi", "Bi", "Te", "Te", "Te", "Bi", "Bi", "Te", "Te", "Te", "Bi", "Bi", "Te", "Te", "Te", "Bi", "Bi", "Te", "Te", "Te", "Bi", "Bi", "Te", "Te", "Te", "Pt", "Pt", "Pt", "Pt", "Pt", "Pt", "Pt", "Pt", "Pt", "Pt", "Pt", "Pt", "Pt", "Pt", "Pt", "Pt", "Pt", "Pt", "Pt", "Pt", "Pt", "Pt", "Pt", "Pt", "Pt", "Pt", "Pt", "Pt", "Pt", "Pt", "Pt", "Pt", "Pt", "Pt", "Pt", "Pt", "Pt", "Pt", "Pt", "Pt", "Pt", "Pt", "Pt", "Pt", "Pt", "Pt", "Pt", "Pt"], "positions_A": [[-15.758, 1.47, 22.286], [-15.943, 4.327, 18.183], [-13.662, 2.699, 20.028], [-16.721, 1.856, 16.129], [-15.766, 3.979, 23.844], [-11.598, 1.472, 22.287], [-11.439, 4.326, 18.193], [-9.342, 2.468, 20.14], [-10.623, 1.866, 16.128], [-11.566, 3.982, 23.842], [-13.669, 5.22, 21.876], [-13.675, 9.372, 16.31], [-11.436, 6.584, 20.035], [-13.675, 5.568, 16.252], [-13.676, 7.643, 23.928], [-7.025, 1.466, 22.111], [-7.996, 4.2, 17.982], [-4.968, 2.796, 20.038], [-6.737, 1.933, 15.528], [-7.11, 3.89, 23.83], [-9.375, 5.269, 22.116], [-8.422, 8.059, 18.022], [-7.071, 6.243, 20.113], [-9.65, 5.715, 15.541], [-9.293, 7.681, 23.834], [-0.046, 3.842, 14.296], [-0.025, -0.053, 14.338], [-2.734, 3.703, 14.417], [-2.735, -0.052, 14.436], [-5.424, 3.832, 14.293], [-5.444, -0.068, 14.33], [-8.205, 3.816, 14.31], [-8.198, 0.028, 14.322], [-9.578, 1.9, 12.763], [-9.566, -1.884, 12.761], [-1.394, 5.68, 12.837], [-1.374, 1.87, 12.844], [-4.069, 5.672, 12.835], [-4.092, 1.868, 12.842], [-6.82, -1.887, 12.761], [-6.833, 1.897, 12.76], [-8.198, 3.786, 11.343], [-8.198, 0.0, 11.343], [0.0, 0.0, 11.343], [0.0, 3.786, 11.343], [-2.732, 0.0, 11.343], [-2.732, 3.786, 11.343], [-5.465, 0.0, 11.343], [-5.465, 3.786, 11.343], [-6.831, -1.893, 9.882], [-6.831, 1.893, 9.882], [-9.564, -1.893, 9.882], [-9.564, 1.893, 9.882], [-1.366, 1.893, 9.882], [-1.366, 5.68, 9.882], [-4.099, 1.893, 9.882], [-4.099, 5.68, 9.882], [-5.465, 0.0, 8.366], [-5.465, 3.786, 8.366], [-8.198, 0.0, 8.366], [-8.198, 3.786, 8.366], [0.0, 3.786, 8.366], [0.0, 0.0, 8.366], [-2.732, 3.786, 8.366], [-2.732, 0.0, 8.366], [-4.099, 1.893, 7.046], [-4.099, 5.68, 7.046], [-6.831, 1.893, 7.046], [-6.831, -1.893, 7.046], [-9.564, 1.893, 7.046], [-9.564, -1.893, 7.046], [-1.366, 5.68, 7.046], [-1.366, 1.893, 7.046]]}}, {"contact_thickness": "7 planes", "contact_strains": [-0.0154, -0.0353], "area_A2": 82.77, "weight": 0.5, "values": {"electron_barrier_eV": -0.571, "hole_barrier_eV": 1.009, "work_function_of_slab_underside_eV": 5.569, "vacuum_level_change_on_adding_sheet_eV": -0.826, "rigid_work_of_separation_J_per_m2": 3.417, "spacing_between_outer_planes_A": 1.59}, "largest_force_eV_per_A": 0.022, "structure_from_learned_potential": {"cell_A": [[-0.0, 7.573, 0.0], [-10.93, -3.786, 0.0], [0.0, 0.0, 32.376]], "symbols": ["Bi", "Bi", "Te", "Te", "Te", "Bi", "Bi", "Te", "Te", "Te", "Bi", "Bi", "Te", "Te", "Te", "Bi", "Bi", "Te", "Te", "Te", "Bi", "Bi", "Te", "Te", "Te", "Pt", "Pt", "Pt", "Pt", "Pt", "Pt", "Pt", "Pt", "Pt", "Pt", "Pt", "Pt", "Pt", "Pt", "Pt", "Pt", "Pt", "Pt", "Pt", "Pt", "Pt", "Pt", "Pt", "Pt", "Pt", "Pt", "Pt", "Pt", "Pt", "Pt", "Pt", "Pt", "Pt", "Pt", "Pt", "Pt", "Pt", "Pt", "Pt", "Pt", "Pt", "Pt", "Pt", "Pt", "Pt", "Pt", "Pt", "Pt", "Pt", "Pt", "Pt", "Pt", "Pt", "Pt", "Pt", "Pt"], "positions_A": [[-15.795, 1.851, 23.678], [-15.875, 4.523, 19.612], [-13.665, 3.171, 21.401], [-16.305, 1.97, 17.612], [-15.78, 4.405, 25.248], [-11.529, 1.847, 23.676], [-11.452, 4.528, 19.614], [-9.327, 3.002, 21.564], [-11.017, 1.977, 17.612], [-11.548, 4.404, 25.245], [-13.66, 5.679, 23.401], [-13.66, 8.522, 18.499], [-11.431, 6.994, 21.36], [-13.666, 5.402, 17.667], [-13.662, 8.099, 25.376], [-7.039, 1.901, 23.513], [-7.414, 4.438, 19.474], [-4.963, 3.209, 21.352], [-6.92, 1.954, 17.36], [-7.122, 4.389, 25.266], [-9.348, 5.686, 23.514], [-8.972, 8.234, 19.469], [-7.066, 6.788, 21.566], [-9.48, 5.736, 17.357], [-9.275, 8.176, 25.264], [-0.02, 3.802, 15.898], [-0.003, 0.033, 15.825], [-2.736, 3.701, 16.01], [-2.737, -0.024, 15.721], [-5.454, 3.796, 15.893], [-5.47, 0.03, 15.827], [-8.205, 3.823, 15.901], [-8.198, 0.035, 15.908], [-9.566, 1.899, 14.34], [-9.551, -1.87, 14.332], [-1.381, 5.629, 14.396], [-1.349, 1.931, 14.357], [-4.086, 5.628, 14.396], [-4.118, 1.929, 14.356], [-6.832, -1.887, 14.341], [-6.844, 1.912, 14.332], [-8.198, 3.786, 12.858], [-8.198, 0.0, 12.858], [0.0, 0.0, 12.858], [0.0, 3.786, 12.858], [-2.732, 0.0, 12.858], [-2.732, 3.786, 12.858], [-5.465, 0.0, 12.858], [-5.465, 3.786, 12.858], [-6.831, -1.893, 11.364], [-6.831, 1.893, 11.364], [-9.564, -1.893, 11.364], [-9.564, 1.893, 11.364], [-1.366, 1.893, 11.364], [-1.366, 5.68, 11.364], [-4.099, 1.893, 11.364], [-4.099, 5.68, 11.364], [-5.465, 0.0, 9.855], [-5.465, 3.786, 9.855], [-8.198, 0.0, 9.855], [-8.198, 3.786, 9.855], [0.0, 3.786, 9.855], [0.0, 0.0, 9.855], [-2.732, 3.786, 9.855], [-2.732, 0.0, 9.855], [-4.099, 1.893, 8.325], [-4.099, 5.68, 8.325], [-6.831, 1.893, 8.325], [-6.831, -1.893, 8.325], [-9.564, 1.893, 8.325], [-9.564, -1.893, 8.325], [-1.366, 5.68, 8.325], [-1.366, 1.893, 8.325], [-2.732, 3.786, 7.0], [-2.732, 0.0, 7.0], [-5.465, 3.786, 7.0], [-5.465, 0.0, 7.0], [-8.198, 3.786, 7.0], [-8.198, 0.0, 7.0], [0.0, 0.0, 7.0], [0.0, 3.786, 7.0]]}, "structure_after_dft": {"cell_A": [[-0.0, 7.573, 0.0], [-10.93, -3.786, 0.0], [0.0, 0.0, 32.376]], "symbols": ["Bi", "Bi", "Te", "Te", "Te", "Bi", "Bi", "Te", "Te", "Te", "Bi", "Bi", "Te", "Te", "Te", "Bi", "Bi", "Te", "Te", "Te", "Bi", "Bi", "Te", "Te", "Te", "Pt", "Pt", "Pt", "Pt", "Pt", "Pt", "Pt", "Pt", "Pt", "Pt", "Pt", "Pt", "Pt", "Pt", "Pt", "Pt", "Pt", "Pt", "Pt", "Pt", "Pt", "Pt", "Pt", "Pt", "Pt", "Pt", "Pt", "Pt", "Pt", "Pt", "Pt", "Pt", "Pt", "Pt", "Pt", "Pt", "Pt", "Pt", "Pt", "Pt", "Pt", "Pt", "Pt", "Pt", "Pt", "Pt", "Pt", "Pt", "Pt", "Pt", "Pt", "Pt", "Pt", "Pt", "Pt", "Pt"], "positions_A": [[-15.747, 1.536, 23.711], [-15.889, 4.405, 19.588], [-13.662, 2.774, 21.443], [-16.689, 1.861, 17.598], [-15.764, 4.045, 25.265], [-11.583, 1.54, 23.715], [-11.423, 4.387, 19.619], [-9.344, 2.549, 21.574], [-10.641, 1.864, 17.601], [-11.565, 4.05, 25.268], [-13.663, 5.291, 23.317], [-13.666, 9.377, 17.78], [-11.429, 6.652, 21.453], [-13.652, 5.588, 17.704], [-13.666, 7.703, 25.362], [-7.031, 1.548, 23.536], [-7.876, 4.277, 19.453], [-4.968, 2.864, 21.447], [-6.74, 1.923, 17.092], [-7.105, 3.97, 25.26], [-9.364, 5.336, 23.536], [-8.523, 8.063, 19.433], [-7.056, 6.34, 21.57], [-9.656, 5.71, 17.082], [-9.289, 7.759, 25.259], [-0.037, 3.825, 15.778], [-0.017, -0.052, 15.806], [-2.733, 3.718, 15.87], [-2.732, -0.044, 15.903], [-5.43, 3.826, 15.774], [-5.448, -0.049, 15.811], [-8.197, 3.818, 15.826], [-8.197, 0.032, 15.833], [-9.568, 1.899, 14.275], [-9.556, -1.881, 14.27], [-1.389, 5.678, 14.331], [-1.366, 1.869, 14.337], [-4.076, 5.681, 14.331], [-4.1, 1.868, 14.337], [-6.826, -1.885, 14.275], [-6.84, 1.904, 14.271], [-8.198, 3.786, 12.837], [-8.198, 0.0, 12.837], [0.0, 0.0, 12.837], [0.0, 3.786, 12.837], [-2.732, 0.0, 12.837], [-2.732, 3.786, 12.837], [-5.465, 0.0, 12.837], [-5.465, 3.786, 12.837], [-6.831, -1.893, 11.374], [-6.831, 1.893, 11.374], [-9.564, -1.893, 11.374], [-9.564, 1.893, 11.374], [-1.366, 1.893, 11.374], [-1.366, 5.68, 11.374], [-4.099, 1.893, 11.374], [-4.099, 5.68, 11.374], [-5.465, 0.0, 9.919], [-5.465, 3.786, 9.919], [-8.198, 0.0, 9.919], [-8.198, 3.786, 9.919], [0.0, 3.786, 9.919], [0.0, 0.0, 9.919], [-2.732, 3.786, 9.919], [-2.732, 0.0, 9.919], [-4.099, 1.893, 8.408], [-4.099, 5.68, 8.408], [-6.831, 1.893, 8.408], [-6.831, -1.893, 8.408], [-9.564, 1.893, 8.408], [-9.564, -1.893, 8.408], [-1.366, 5.68, 8.408], [-1.366, 1.893, 8.408], [-2.732, 3.786, 7.086], [-2.732, 0.0, 7.086], [-5.465, 3.786, 7.086], [-5.465, 0.0, 7.086], [-8.198, 3.786, 7.086], [-8.198, 0.0, 7.086], [0.0, 0.0, 7.086], [0.0, 3.786, 7.086]]}}], "notes_on_the_results": {"notes": ["in the first cell, the atoms of the sheet's lowest plane lie from 1.19 to 1.91 Å over the contact's top plane, and the barriers are means over places that differ by up to 0.33 eV", "in the second cell, the atoms of the sheet's lowest plane lie from 1.26 to 1.88 Å over the contact's top plane, and the barriers are means over places that differ by up to 0.28 eV", "a negative electron barrier means that there is none, and its size is overstated, by up to 0.79 eV, since in the slab's own method, which has no spin–orbit coupling, that band begins to fill so much later", "a bond in the sheet has changed by over 10%, so the barriers only say where the free sheet's edges would lie"]}, "run_times": ["starting structure from the learned potential PET-MAD, 2 runs (73 to 81 atoms): 80 to 126 s each on 16 vCPUs (AMD EPYC).", "r²SCAN+rVV10 relaxation in our DFT code, 2 runs (73 to 81 atoms): 3,441 to 3,642 s each on 16 vCPUs (AMD EPYC).", "r²SCAN+rVV10 single point in our DFT code, 2 runs (73 to 81 atoms): 229 to 261 s each on 60 vCPUs (Intel Xeon).", "r²SCAN+rVV10 single points on the whole and its two parts in our DFT code, 2 runs (73 to 81 atoms): 334 to 353 s each on 16 vCPUs (AMD EPYC).", "HSE06 run on the free sheet of Bi₂Te₃ for its spin–orbit shifts, without the coupling, started from r²SCAN, in our DFT code (5 atoms): 61 s on 16 vCPUs (Intel Xeon).", "HSE06 run on the free sheet of Bi₂Te₃ for its spin–orbit shifts, with the coupling, started from r²SCAN, in our DFT code (5 atoms): 1,877 s on 16 vCPUs (Intel Xeon)."]}